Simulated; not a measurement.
{"reaction": "Mg(OAc)2 → Mg(OAc) + OAc", "what": "Loss of OAc from bis(acetato)magnesium as a radical, in the gas", "ligands": {"OAc": "acetato"}, "about": "Each species is calculated as one uncharged molecule in vacuum, in its lowest form found, whatever its form in a real solid, liquid or vapour. Molecules are chosen to fill series, and some have never been made.", "series": ["Loss of OAc from M(OAc)2 as a radical, in the gas", "Loss of X from MgX2 as a radical, in the gas"], "method": {"program": "The DFT code, in Gaussian basis sets, with all electrons and scalar relativity (X2C).", "structures": "Shapes, conformers and spins were searched with the learned potential OrbMol-v2. The lowest few of each spin were then relaxed in PBE0-D3(BJ), which also gave the harmonic vibrations. That used x2c-TZVPPall on C and H, and the energies' basis on other atoms.", "energies": "Single points on those structures, each with a search for lower electronic states, in x2c-TZVPPall (quadruple zeta from K on) with added diffuse functions, and with no counterpoise correction. Open shells are unrestricted, and so is a singlet where that lowers it. Each species has the spin that is lowest in ωB97M-V, which is the main method. ωB97M(2) is a double hybrid.", "CCSD(T)": "On restricted Hartree–Fock orbitals, in x2c-TZVPPall, plus MP2's change on going to x2c-QZVPPall with added diffuse functions. Hf to Hg instead have cc-pwCVTZ-PP and cc-pwCVQZ-PP, with core potentials. The valence is correlated, with any shells just under it, and the rest is frozen. It isn't extrapolated to a complete basis. Where CCSD(T)'s reference wasn't Hartree–Fock's lowest determinant, both runs of MP2 kept that reference, by maximum overlap. ", "thermal_terms": "An ideal gas at 1 bar, of rigid rotors with PBE0-D3(BJ)'s unscaled harmonic vibrations. The entropy of modes under about 100 cm⁻¹ is damped by Grimme's formula. Only one conformer counts, so entropies and free energies of floppy molecules are rough. All the methods share these terms, and the spin–orbit shift.", "charges_and_bond_orders": "Intrinsic charges and spin populations come from the DFT code's own form of intrinsic atomic orbitals, and bond orders are Wiberg–Mayer indices in similar orbitals.", "spin_orbit_coupling": "Only degenerate radicals' first-order lowering is counted, from their PBE0 orbitals, or for a free atom from the DFT code's built-in PBE atom."}, "check_against_measurements": "This reaction counts as unchecked, as the check had too few cases like it. On 36 measured main-group bond enthalpies (nearly all to H, halogens or alkyls, and none of them to Ga or In), ωB97M-V is off by a mean of 10 kJ/mol (3.1%), and passes the marks that were set beforehand.", "check_of_the_search": "Of 139 random reactions that were searched again, with 2.5 times the effort and other random starts, 0 of 263 species and 2 of 32 saddles came out over 4 kJ/mol lower. The largest fall in a barrier was 41 kJ/mol (13%). The reaction enthalpies moved by a mean of 0.1 kJ/mol (0.04%). That leaves out 1 whose repeat hadn't ended.", "doubts": ["Some of these results are doubtful; see the notes after them."], "products_less_reactants": {"enthalpy_at_298_K_kJ_per_mol": {"ωB97M-V": 551.7, "PBE0-D3(BJ)": 512.4, "r²SCAN-D4": 501.7, "ωB97M(2)": 530.2, "CCSD(T)": 548.3}, "agreement": "The 5 values agree on its sign. They span 50 kJ/mol, or 9% of ωB97M-V's.", "its_parts_kJ_per_mol": {"ωB97M-V electronic energy": 563.2, "spin–orbit shift": 0.0, "PBE0-D3(BJ) zero-point energy": -12.1, "heating to 298 K": 0.6}, "PBE0-D3(BJ)_entropy_at_298_K_J_per_mol_K": 182, "ωB97M-V_Gibbs_energy_at_1_bar_kJ_per_mol": {"298 K": 498, "500 K": 458, "700 K": 420}, "D3(BJ)_dispersion's_part_of_PBE0's_value_kJ_per_mol": 5.5}, "the_broken_bond_in_PBE0-D3(BJ)": {"ligand": "OAc", "binds": "by 2 of its 2 possible donor atoms", "distances_Å": {"Mg–O": [1.999, 2.001]}, "sum_of_those_bonds'_orders": 0.3, "ligand's_intrinsic_charge_e": -0.82, "ligand's_Bader_charge_e": -0.88, "electronic_energy_to_part_the_unrelaxed_fragments_kJ_per_mol": 537, "their_relaxation_afterwards_kJ_per_mol": {"the rest": -1, "the ligand": -13}}, "ceilings_on_the_rate": {"method": "A rough ceiling, as no path was searched: the equilibrium constant, times the rate at which the two products would rejoin if every collision of hard spheres 5 Å across did so, and at most kT/h. A barrier to rejoining, a change of spin or the need to line up makes the real rate lower, perhaps by powers of ten. It's the forward rate alone, in the high-pressure limit, so a small molecule at a reactor's pressure can be far slower, and a surface far faster. The rates aren't checked against measurements, and an error of 10 kJ/mol changes one 8-fold at 300 °C. The methods share their entropies, whose error can be tenfold too, and isn't in the spread.", "200 °C": {"log10_of_the_rate_per_s": {"ωB97M-V": -41.4, "PBE0-D3(BJ)": -37.0, "r²SCAN-D4": -35.9, "ωB97M(2)": -39.0, "CCSD(T)": -41.0}, "spread_across_methods_in_powers_of_ten": 5.5, "in_ωB97M-V": {"set_by": "the products' parting", "ΔH_kJ_per_mol": 550, "log10_of_the_prefactor_of_exp(−ΔH/RT)_per_s": 19.4}}, "300 °C": {"log10_of_the_rate_per_s": {"ωB97M-V": -30.7, "PBE0-D3(BJ)": -27.1, "r²SCAN-D4": -26.2, "ωB97M(2)": -28.8, "CCSD(T)": -30.4}, "spread_across_methods_in_powers_of_ten": 4.6, "in_ωB97M-V": {"set_by": "the products' parting", "ΔH_kJ_per_mol": 549, "log10_of_the_prefactor_of_exp(−ΔH/RT)_per_s": 19.3}}, "400 °C": {"log10_of_the_rate_per_s": {"ωB97M-V": -23.2, "PBE0-D3(BJ)": -20.2, "r²SCAN-D4": -19.4, "ωB97M(2)": -21.6, "CCSD(T)": -23.0}, "spread_across_methods_in_powers_of_ten": 3.9, "in_ωB97M-V": {"set_by": "the products' parting", "ΔH_kJ_per_mol": 548, "log10_of_the_prefactor_of_exp(−ΔH/RT)_per_s": 19.3}}}, "species": [{"species": "Mg(OAc)2", "name": "bis(acetato)magnesium", "formula": "C4H6MgO4", "spin": "singlet", "starts_relaxed": {"by the learned potential": 32, "by DFT, until clearly higher": 1}, "in_PBE0-D3(BJ)": {"bonds_to_the_centre": [{"ligand": "OAc", "count": 2, "binds": "by 2 of its 2 possible donor atoms", "distances_Å": {"Mg–O": [1.999, 2.001]}, "sum_of_those_bonds'_orders": 0.3, "ligand's_intrinsic_charge_e": -0.82}], "angles_degrees": {"O–Mg–O": [66, 134, 135]}, "centre's_charge_e": {"intrinsic": 1.65, "Bader": 1.76}, "dipole_moment_D": 0.04, "highest_filled_level_eV": -8.55, "orbital_gap_eV": 8.18, "zero_point_energy_kJ_per_mol": 271.6, "entropy_at_298_K_J_per_mol_K": 422, "strongest_harmonic_infrared_bands_[cm⁻¹,km/mol]": [[552, 131], [740, 195], [1448, 161], [1518, 520], [1588, 762]], "atoms_Å": "Mg 0.000 0.000 0.000; O -0.346 -0.486 1.908; C -0.835 -1.574 1.474; C -1.394 -2.575 2.431; O -0.861 -1.793 0.226; H -1.486 -3.550 1.960; H -0.773 -2.625 3.323; H -2.385 -2.235 2.739; O -0.397 1.601 -1.133; C 0.821 1.574 -1.482; C 1.354 2.572 -2.455; O 1.586 0.677 -1.011; H 1.458 2.082 -3.426; H 0.678 3.416 -2.555; H 2.346 2.898 -2.147"}}, {"species": "Mg(OAc)", "name": "(acetato)magnesium", "formula": "C2H3MgO2", "spin": "doublet", "⟨S²⟩_in_ωB97M-V": 0.751, "starts_relaxed": {"by the learned potential": 24, "by DFT, until clearly higher": 3}, "in_PBE0-D3(BJ)": {"bonds_to_the_centre": [{"ligand": "OAc", "count": 1, "binds": "by 2 of its 2 possible donor atoms", "distances_Å": {"Mg–O": [2.034, 2.034]}, "sum_of_those_bonds'_orders": 0.26, "ligand's_intrinsic_charge_e": -0.89}], "angles_degrees": {"O–Mg–O": [65]}, "centre's_charge_e": {"intrinsic": 0.89, "Bader": 0.92}, "centre's_intrinsic_spin_population": 0.89, "dipole_moment_D": 0.69, "highest_filled_level_eV": -4.95, "orbital_gap_eV": 3.01, "zero_point_energy_kJ_per_mol": 134.5, "entropy_at_298_K_J_per_mol_K": 318, "strongest_harmonic_infrared_bands_[cm⁻¹,km/mol]": [[412, 73], [716, 66], [1449, 55], [1512, 251], [1578, 205]], "atoms_Å": "Mg 0.000 0.000 0.000; O 0.129 0.466 -1.976; C 1.365 0.198 -1.900; C 2.241 0.351 -3.102; O 1.862 -0.178 -0.797; H 3.068 -0.355 -3.062; H 1.662 0.232 -4.015; H 2.658 1.361 -3.090"}}, {"species": "OAc", "name": "the neutral radical of the acetato ligand", "formula": "C2H3O2", "smiles": "CC([O])=O", "spin": "doublet", "⟨S²⟩_in_ωB97M-V": 0.757}], "notes_on_the_results": {"doubts": ["The DFT code warned of OAc in CCSD(T) (other roots, reference not lowest), so that method's value is less sure."]}, "run_times": ["search over shapes, conformers and spins, with the learned potential OrbMol-v2, 3 runs (7 to 15 atoms): 19 to 66 s each on 4 vCPUs (AMD EPYC).", "PBE0-D3(BJ) relaxations and vibrations, in the DFT code (15 atoms): 112 s on 8 vCPUs (AMD EPYC).", "single points in four functionals, with PBE0's charges and bond orders, in the DFT code (15 atoms): 110 s on 8 vCPUs (AMD EPYC).", "PBE0-D3(BJ) relaxations and vibrations, in the DFT code, 2 runs (7 to 8 atoms): 73 to 128 s each on 4 vCPUs (AMD EPYC).", "single points in four functionals, with PBE0's charges and bond orders, in the DFT code, 2 runs (7 to 8 atoms): 21 to 53 s each on 4 vCPUs (AMD EPYC).", "CCSD(T) in a triple-zeta basis, and MP2 in a quadruple-zeta one, in the DFT code (15 atoms): 226 s on 16 vCPUs (AMD EPYC).", "CCSD(T) in a triple-zeta basis, and MP2 in a quadruple-zeta one, in the DFT code, 3 runs (7 to 8 atoms): 58 to 122 s each on 8 vCPUs (AMD EPYC, Intel Xeon).", "PBE0-D3(BJ) single points of the two unrelaxed fragments, in the DFT code (8 atoms): 9 s on 4 vCPUs (AMD EPYC)."]}